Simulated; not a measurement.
{"formula": "ZrTeSe2", "space_group": "P2_1/m", "property": "band gap", "method": {"name": "HSE06, without phonons or spin–orbit coupling, but for the values that name the coupling", "program": "dft", "known_error": "In our tests on 27 semiconductors to which it gave under 1 eV, HSE06 missed the measured gap by 0.2 eV on average."}, "notes": ["HSE06's band edges were sought on its k-mesh, at points where the ground state's bands lie at or near their edges, and where its own levels pointed to a narrower gap. So a place that symmetry doesn't fix is usually taken from those bands, and is only rough.", "The change that spin–orbit coupling makes to the gap is from HSE06 made self-consistent with it.", "Coordinates of k are in the reciprocal axes of the conventional cell."], "caution": "The crystal's structure or ground state is in some doubt; see the notes after the results.", "values": {"band_gap_eV": 0.32, "gap_type": "indirect", "valence_top_at": "near k = (0.23, 0, −0.08)", "conduction_bottom_at": "zone-boundary point k = (0.5, 0, −0.5)", "least_direct_gap_eV": 0.5, "least_direct_gap_at": "near k = (0.5, 0, −0.2)", "band_gap_with_spin_orbit_eV": 0.29, "least_direct_gap_with_spin_orbit_eV": 0.51}, "structure": {"cell": {"a": 5.464, "b": 3.852, "c": 9.927, "beta": 99.87}, "sites": [["Zr", "2e", 0.2025, 0.25, 0.3494], ["Te", "2e", 0.6365, 0.25, 0.8499], ["Se", "2e", 0.0823, 0.25, 0.7999], ["Se", "2e", 0.731, 0.25, 0.4512]], "relaxed_in": "r²SCAN+rVV10", "starting_structure": "a calculated one from the Open Quantum Materials Database"}, "ground_state": {"method": "r²SCAN+rVV10", "program": "dft", "energy_above_hull_meV_per_atom": 46, "band_gap_eV": 0.0, "band_gap_with_spin_orbit_eV": 0.0, "magnetic_order": "none"}, "notes_on_the_results": {"notes": ["The remaining notes are on the crystal's structure and ground state.", "The ground state's bands, in r²SCAN+rVV10, touch or overlap only slightly, and that functional can close a real gap."]}, "run_times": {"this_property": ["HSE06 single point with band energies, 9 runs (8 atoms): from 13 s (36 k-points, bands at 4 k-points) to 26 s (80 k-points, bands at 10 k-points) on 16 vCPUs (AMD EPYC), summing to 2.8 min.", "HSE06+SOC single point with band energies, 3 runs (8 atoms, 50 k-points): from 2.1 min (bands at 9 k-points) to 3.0 min (bands at 10 k-points) on 16 vCPUs (AMD EPYC), summing to 7.2 min.", "Together these used 2.7 vCPU-hours."]}}